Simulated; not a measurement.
{"film": "amorphous In–Ga oxide (In:Ga = 3:1)", "defect": "one added H", "method": "Plane-wave PAW DFT in VASP 6.6.1, with the potentials In_d, Ga_d_GW, Zn, O and H, at 450 eV, in a periodic amorphous cell of about 72 metal atoms, made self-consistent at the one k-point (¼, ¼, ¼). Each run begins with a rough one in PBEsol, which in a charged cell gives a BRMIX warning, as it starts from neutral atoms. Every run is a single point at a structure that r²SCAN relaxed in our DFT code, in a cell that a learned potential had quenched. A defect's structure is a minimum from a search about one site. It needn't be the lowest there, nor its charge the stable one. The cell has one defect for about 100 O, and a uniform background cancels any charge. Its O are matched to the perfect film's by the least movement, which also names any vacant site, and a distance from the defect is from the nearest of that site and its H. r²SCAN and LAK are meta-GGAs, and HSE06 is a screened hybrid. A shift is a core electron's binding energy, as XPS sees it, less its element's mean in the perfect cell. An initial-state shift has no hole, and is that of the depth of r²SCAN's 1s level, for the metals too. A shift with the hole comes from the cost in total energy of taking an electron from one atom's O 1s, In 3d, Ga 2p or Zn 2p shell and out of the cell, while the valence electrons relax, without spin, and the atoms and the other core electrons are held. That cost less the 1s level's depth is set against its mean over eight O, or two atoms of that metal, drawn at random from the perfect cell, and the difference is added to the initial-state shift. A defect's cell is aligned with the perfect one on the levels of the half of the atoms that lie furthest from the defect. The atoms described are any hydroxyl's O, the nearest metal to any H on metal and, where electrons are trapped, the nearby metal or pair of metals whose spheres gain most s electrons in r²SCAN. Beside an H, those must also match the metals that hold the electrons in our DFT code. If that leaves no O or no metal, the most changed one is added, which is that within 4 Å whose 1s level the defect moves most, up or down. In, Ga and Zn count as bonded to O within 2.65, 2.35 and 2.5 Å, and to H within 2.45, 2.2 and 2.25, and H to O within 1.3.", "film's_making": "The film is modelled by 8 cubic, periodic and stoichiometric cells of 180 atoms, with no surface and no hydrogen of their own. A learned potential cooled each from a melt, at 10 K/ps from 1,900 to 700 K, at no pressure. r²SCAN relaxed the cells to zero pressure, though a cube keeps a shear stress of about 1 GPa, and aged them: it put a vacancy (neutral, and +2) or a proton at each O, or a hydride beside each metal atom, relaxed, undid that and relaxed again, and kept any form that was over 0.04 eV lower with no O–O or metal–metal bond. A wider search can still find lower ones. A sputtered or ALD film isn't made so, and its structure may differ.", "known_errors": "An initial-state shift can have the wrong sign beside a defect: in our first 450 or so defects, r²SCAN's hole added 0.4 to 1.0 eV at a hydroxyl, and took 0.3 to 1.0 eV from a metal with trapped electrons, 0.2 ± 0.1 from a hydride's metal and 0.1 ± 0.2 from an O beside a vacancy. Beside a charged defect that was alone, with no free carriers, the shifts would be roughly 0.2 eV higher for each positive charge and lower for each negative one, which can be 100% of them, and that isn't added. The few drawn atoms leave the zero of the shifts with a hole unsure by about 0.04 eV, or 8% of a shift of 0.5 eV. In five defects' cells, a cutoff of 600 eV or four k-points moved r²SCAN's shifts by at most 0.01 eV, or 2% of their mean size. Between gases, such shifts were within about 5% of those of PySCF with all electrons, though each metal had only two or three gases. No larger cell was tried, and no second code has repeated a film.", "lab_check": "Against hydroxyls' measured O 1s shifts in eight crystalline hydroxides and oxyhydroxides, r²SCAN's were 14% (0.16 eV) off on average, mostly too small, which passes our bar of 25%. LAK's and HSE06's were 12% off. In amorphous InGaZnO₄, ZnGa₂O₄ and ZnAl₂O₄, seven separations of O 1s from a metal's line, less the same in that metal's own oxide, were 92% (0.23 eV) off in r²SCAN, which misses that bar, though the sources themselves scatter by 0.1 to 0.3 eV. The shifts of metal–metal bonds in GaSe and InSe had the right sign and were 33% too small, but are too few for a test. No shift at a vacancy or a hydride was checked.", "series": "XPS shifts: added H atoms in amorphous In–Ga oxide (In:Ga = 3:1)", "cell": {"name": "cell 4, site 170", "atoms_with_no_defect": "In54 Ga18 O108", "side_Å": 13.26, "film's_density_g/cm³": 6.51}, "charge": "−1", "hydrogen_is": "H on metal", "atoms_within_4_Å_of_the_defect_or_described_below,_by_their_numbers_in_this_cell,_xyz_in_Å": "H 180: 0.00 0.00 0.00; In 42: 1.19 0.40 1.25; In 12: -0.41 -2.14 0.04; O 160: -0.11 -1.21 -1.84; In 3: 1.80 0.11 -1.67; O 76: -2.03 1.24 -1.00; O 170: -2.12 -1.27 0.75; O 166: 1.72 1.88 -0.43; O 98: 0.62 -1.62 2.07; O 77: -0.18 1.79 2.13; O 81: 2.68 -0.79 0.11; In 38: -1.45 2.62 0.52; In 27: -1.29 0.33 -2.78; O 116: 0.51 1.40 -3.03; In 20: -3.54 0.05 0.03; O 151: 1.32 -3.30 -0.49; O 93: -3.01 1.64 1.64; O 92: 2.32 1.04 2.87; In 49: 2.14 -2.94 1.37", "about_this_form": ["This form came from a search for H on metal, which usually isn't the lowest at this charge: in r²SCAN a hydroxyl beside a metal–metal bond is often lower."], "atoms": [{"line": "O 1s of atom 166", "is": "the most changed O within 4 Å", "neighbours_(and_how_many_O_each_metal_has)": "In at 2.11 Å (6 O), In at 2.16 Å (6 O), In at 2.30 Å (5 O), In at 2.64 Å (6 O)", "from_the_defect_Å": 2.58, "in_the_perfect_film": "In at 2.13 Å (6 O), In at 2.18 Å (5 O), In at 2.20 Å (6 O)", "moved_from_there_Å": 0.19, "initial-state_shift_in_r²SCAN_eV": -0.5, "of_which_the_change_from_the_perfect_film_eV": -0.44, "shift_with_the_hole_eV": {"r²SCAN": -0.86, "LAK": -0.85, "HSE06": -0.89}}, {"line": "In 3d of atom 42", "is": "the nearest metal to an H on metal", "neighbours": "O at 2.07, 2.14, 2.23, 2.25 and 2.30 Å; H at 1.77 Å; nearest metal In at 3.00 Å", "from_the_defect_Å": 1.77, "in_the_perfect_film": "O at 2.08, 2.10, 2.11, 2.18 and 2.18 Å; nearest metal In at 3.05 Å", "moved_from_there_Å": 0.06, "initial-state_shift_in_r²SCAN_eV": -0.35, "of_which_the_change_from_the_perfect_film_eV": -0.4, "shift_with_the_hole_eV": {"r²SCAN": -0.52, "LAK": -0.55, "HSE06": -0.56}}], "other_atoms_within_4_Å": {"columns": "the atom (and its neighbours), its distance from the defect in Å, its initial-state shift in r²SCAN, and the change in that from the perfect film, in eV", "rows": ["In 12 (5 O and 1 H, was 5 O) 2.18 -0.35 -0.04", "O 160 (In4) 2.20 -0.03 -0.14", "In 3 (6 O) 2.46 0.03 0.05", "O 76 (In4) 2.58 -0.12 -0.04", "O 170 (In3) 2.58 -0.67 -0.11", "O 98 (In4, was In3) 2.70 -0.09 -0.05", "O 77 (In3Ga) 2.79 0.01 -0.14", "O 81 (In4) 2.80 -0.08 -0.20", "In 38 (6 O) 3.04 -0.23 0.14", "In 27 (5 O) 3.08 0.09 0.06", "O 116 (In4) 3.38 0.40 -0.01", "In 20 (6 O) 3.54 -0.53 -0.04", "O 151 (In2Ga) 3.59 -0.76 -0.08", "O 93 (In4) 3.80 -0.20 0.02", "O 92 (In2Ga2) 3.83 0.50 0.08", "In 49 (6 O) 3.88 -0.33 -0.02"]}, "initial-state_shifts_in_r²SCAN_of_the_cell's_108_O": {"mean_change_from_the_perfect_film_of_the_11_within_4_Å_eV": -0.1, "greatest_eV": {"here": 0.76, "at_the_same_sites_in_the_perfect_film": 0.73}, "number_over_+0.8_eV": {"here": 0, "at_the_same_sites_in_the_perfect_film": 0}}, "rough_addition_to_the_shifts_beside_the_defect_if_it_were_alone,_with_no_background_or_free_carriers,_as_a_point_charge_in_the_film's_calculated_static_permittivity_eV": -0.17, "mean_seconds_for_one_hole_on_16_vCPUs,_with_the_last_two_starting_from_r²SCAN's_orbitals": {"the start in PBEsol": 255, "r²SCAN": 413, "LAK": 688, "HSE06": 2772}, "run_times": ["r²SCAN ground state, with core levels and field gradients, in VASP, 2 runs (180 to 181 atoms): 552 to 708 s each on 16 vCPUs (AMD EPYC, Intel Xeon).", "single points with a core hole in r²SCAN, then LAK, then HSE06, in VASP, 2 runs (181 atoms): 3,828 to 4,431 s each on 16 vCPUs (AMD EPYC).", "LAK ground state, with core levels and field gradients, in VASP (181 atoms): 1,088 s on 16 vCPUs (AMD EPYC).", "HSE06 ground state, with core levels and field gradients, in VASP (181 atoms): 3,172 s on 16 vCPUs (Intel Xeon)."]}